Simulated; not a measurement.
{"formula": "RbFe2AuBr8", "space_group": "P-1", "property": "magnetic ground state among collinear orders", "method": {"name": "r²SCAN+U+rVV10 (U = 2.5 eV on Fe)", "program": "dft", "known_error": "On oxides and halides with a U in our tests, it told rightly whether a magnet has a net moment or is an antiferromagnet in 158 of 184, missed measured ordered moments by 0.3 μB on average, and gave an order to 10 of 11 that really have none. Its competing phases and elements may have used any of our builds. Put on one zero, their energies agreed within 0.13 meV per atom in nine of ten, but about one magnetic run in fifty ended in another state."}, "notes": ["The moments are spins alone, and a site's is that within a sphere whose radius is about 0.4 of its atom's shortest bond.", "A label such as Br4 counts that element's sites, in the structure's order.", "The values with spin–orbit coupling rest on a further run, with no atom moved and the spins started along c. All the others leave it out.", "In our tests on five chlorides and bromides, the gap in r²SCAN with a U was up to 1.5 eV too narrow.", "With spin–orbit coupling a gap in r²SCAN+U+rVV10 is usually too narrow, so it needn't be nearer the real one than the gap without."], "caution": "Some of these results are doubtful; see the notes after them.", "values": {"magnetic_order": "antiferromagnetic", "kind_of_order_is_decided_in_this_method": true, "net_moment_μB_per_formula_unit": 0.0, "site_moments_μB": {"Fe": [3.85, -3.85], "Br4": [0.13, -0.13], "Br1": [0.14, -0.14], "Br3": [0.14, -0.14], "Br2": [0.09, -0.09]}, "with_spin_orbit": {"sizes_of_spin_moments_μB": {"Fe": 3.84}}, "without_it_on_the_same_k_points": {"sizes_of_spin_moments_μB": {"Fe": 3.85}}, "list_of_orders": [{"order": "the ground state's order (spins opposed in all of the Fe–Fe pairs at 5.64 Å, all at 5.88 Å, none at 6.18 Å and all at 6.20 Å)", "energy_meV_per_magnetic_atom": -12.1}, {"order": "spins opposed in none of the Fe–Fe pairs at 5.64 Å, all at 5.88 Å, none at 6.18 Å and none at 6.20 Å", "energy_meV_per_magnetic_atom": -10.4}, {"order": "spins opposed in none of the Fe–Fe pairs at 5.64 Å, all at 5.88 Å, all at 6.18 Å and none at 6.20 Å", "energy_meV_per_magnetic_atom": -9.7}, {"order": "spins opposed in none of the Fe–Fe pairs at 5.64 Å, none at 5.88 Å, all at 6.18 Å and none at 6.20 Å", "energy_meV_per_magnetic_atom": -9.6}, {"order": "parallel spins", "energy_meV_per_magnetic_atom": 0}]}, "structure": {"cell": {"a": 6.737, "b": 6.787, "c": 9.86, "alpha": 76.23, "beta": 78.42, "gamma": 60.56}, "sites": [["Rb", "1a", 0, 0, 0], ["Fe", "2i", 0.3087, 0.2393, 0.2443], ["Au", "1h", 0.5, 0.5, 0.5], ["Br", "2i", 0.0246, 0.797, 0.6843], ["Br", "2i", 0.2488, 0.5783, 0.3252], ["Br", "2i", 0.3393, 0.3342, 0.9986], ["Br", "2i", 0.3655, 0.0908, 0.6819]], "relaxed_in": "r²SCAN+U+rVV10 (U = 2.5 eV on Fe)", "starting_structure": "a calculated one from the Alexandria database"}, "ground_state": {"method": "r²SCAN+U+rVV10", "program": "dft", "energy_above_hull_meV_per_atom": 88}, "notes_on_the_results": {"notes": ["By their coarse meshes of k-points, the list's energies can be several meV off.", "The crystal's relaxation began in space group C2/m with 12 atoms in the primitive cell, and didn't keep that symmetry.", "Spins are opposed in all of the Fe–Fe pairs at 5.64 Å and in all at 5.88 Å. The spins form alternating (1 −1 0) layers, 3.4 Å apart.", "This is the lowest state found from 32 collinear starts. The list's distances and energies, per Fe, are from rougher runs with fewer k-points, on one structure close to the final one. With the two compared states relaxed and with the full k-points, this state lies 11.6 meV per Fe below parallel spins. The list leaves out further states.", "Parallel spins end 223 meV per Fe lower from a later start than from their first one, which may come from another structure, other moments or another filling of the orbitals."]}}